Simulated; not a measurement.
{"formula": "ScNiPtZn", "space_group": "F-43m", "property": "orbital make-up of the electronic states", "method": {"name": "r²SCAN, with Löwdin's projections of the states", "program": "our DFT code", "known_error": "In our tests on 61 crystals, our DFT code and VASP agreed within 0.05 eV on a centre and 1 point on a share nine times in ten, but another choice of orbitals often changes a share by 10 to 60% of itself, and typically moves a centre by 0.1 eV, or by 0.3 for an early metal's d and 0.7 for a metal's p."}, "notes": ["Our DFT code projects the states on free atoms' orbitals, made orthogonal by Löwdin's method, and our own script averages over energy, so counts and shares are approximate.", "A shell's centre is the mean energy of the middle 80% of its filled states, over all its element's atoms, and its marks are the means around their 10% and 90% points. Its count includes its share of the bonds, so a formally empty shell has one too.", "In our tests against measurement (in arXiv:1505.05245 and arXiv:2007.11150), r²SCAN put the d states of Zn and Cd 1.6 to 3.2 eV too high.", "Energies are from the Fermi level, and states are counted down to −12 eV, or −17 for Sc 3d and Zn 3d. A shell may have gaps between its marks, so its centre is a mean and needn't be a level. Weight in a distant band can pull a mark far out, and the centre too.", "Densities of states are of both spins, and are converged to about 5%, except beside narrow peaks and in dips. Those at the Fermi level are averaged over about 0.1 eV, so beside a steep edge they take in its tail.", "The rest of the states lies in shells that aren't named, such as most elements' outer s, or in no orbital, as between the atoms. Most metals' empty p shells aren't projected on, so their neighbours' counts and shares take in part of that weight.", "The d shell of Sc is wide enough to take in part of the neighbours' states, so its weight in the filled states and at the Fermi level can be too high.", "These states are calculated without spin–orbit coupling, which would split Pt 5d."], "values": {"filled_shells": {"Sc 3d": {"electrons_per_atom": 2.0, "centre_eV": -2.85, "lower_mark_eV": -5.7, "upper_mark_eV": -0.5}, "Ni 3d": {"electrons_per_atom": 9.0, "centre_eV": -1.7, "lower_mark_eV": -2.9, "upper_mark_eV": -1.0}, "Pt 5d": {"electrons_per_atom": 9.1, "centre_eV": -3.87, "lower_mark_eV": -5.5, "upper_mark_eV": -2.4}, "Zn 3d": {"electrons_per_atom": 10.0, "centre_eV": -7.31, "lower_mark_eV": -7.5, "upper_mark_eV": -6.7}}, "states_at_the_fermi_level_per_eV_per_atom": 0.57, "mean_states_per_eV_per_atom_in_ranges_from_the_fermi_level": {"−1.5 to 0 eV": 0.7, "−0.3 to 0 eV": 0.66, "0 to 0.3 eV": 0.54, "0 to 1.5 eV": 0.51}, "shares_at_the_fermi_level_percent": {"Ni 3d": 29, "Sc 3d": 24, "Pt 5d": 13, "the rest": 35}, "states_at_the_fermi_level_per_eV_per_atom_of_its_element": {"Sc 3d": 0.54, "Ni 3d": 0.66, "Pt 5d": 0.29, "Zn 3d": 0.008}}, "structure": {"cell": {"a": 6.176}, "sites": [["Sc", "4a", 0, 0, 0], ["Ni", "4c", 0.25, 0.25, 0.25], ["Pt", "4d", 0.75, 0.75, 0.75], ["Zn", "4b", 0.5, 0.5, 0.5]], "relaxed_in": "r²SCAN", "starting_structure": "a calculated one from the Open Quantum Materials Database"}, "ground_state": {"method": "r²SCAN", "program": "our DFT code", "energy_above_hull_meV_per_atom": 76, "magnetic_order": "none"}, "notes_on_the_results": {"notes": ["Within 1.5 eV of the Fermi level the density of states, per eV and atom and averaged over about 0.1 eV, is highest (2.81) at the lower end of that range. Within 1.5 eV of the Fermi level it is lowest (0.19) at −0.60 eV."]}, "run_times": {"this_property": ["Our DFT code, r²SCAN single point with density of states (4 atoms, 10×10×10 k-mesh, 18×18×18 k-mesh for the density of states): 36 s on 4 vCPUs (Intel Xeon)."]}}